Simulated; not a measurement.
{"formula": "DyFeO3", "space_group": "Pnma", "property": "band gap", "method": {"name": "HSE06, without phonons or spin–orbit coupling", "program": "our DFT code", "known_error": "In our tests on 44 magnetic insulators of 3d metals, HSE06 missed the measured gap, mostly an edge of absorption, by 0.7 eV on average, and was usually too wide."}, "notes": ["Real 4f levels can lie within the gap, and absorb light below it.", "Excitations within a partly filled d shell can absorb light far below this gap.", "Coordinates of k are in the reciprocal axes of the conventional cell.", "The remaining notes are on the crystal's structure and ground state.", "Dy is calculated as trivalent, with its 4f electrons held in the core, so their moment and levels are left out. Its PAW file is pslibrary's, regenerated with an added f projector that was set by agreement with VASP.", "r²SCAN+U can choose the wrong magnetic order, or give one to a crystal that really has none."], "values": {"band_gap_eV": 3.65, "gap_type": "direct", "valence_top_at": "zone-boundary point k = (0, 0.5, 0.5)", "conduction_bottom_at": "zone-boundary point k = (0, 0.5, 0.5)", "least_direct_gap_eV": 3.65, "sizes_of_the_largest_moments_within_atomic_spheres_μB": {"Fe": 3.98}}, "measured": ["Measured on DyFeO3 (Pnma): band gap 2.1 eV (nanostructure)."], "structure": {"cell": {"a": 5.599, "b": 7.617, "c": 5.272}, "sites": [["Dy", "4c", 0.0696, 0.25, 0.4803], ["Fe", "4a", 0, 0, 0], ["O", "4c", 0.4597, 0.25, 0.6132], ["O", "8d", 0.1956, 0.5581, 0.6928]], "relaxed_in": "r²SCAN+U (U = 2.5 eV on Fe)", "starting_structure": "a measured one from the Crystallography Open Database"}, "ground_state": {"method": "r²SCAN+U", "program": "our DFT code", "energy_above_hull_meV_per_atom": 0, "band_gap_eV": 2.68, "magnetic_order_without_4f_moments": "antiferromagnetic"}, "run_times": {"this_property": ["Our DFT code, HSE06 single point with band energies (20 atoms, 32 k-points, bands at 1 k-point, spin-polarised): 2.6 min on 16 vCPUs (AMD EPYC)."]}}